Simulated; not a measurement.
{"formula": "Zr6AuAl", "space_group": "P4/mmm", "property": "Bader charges", "method": {"name": "r²SCAN, with Bader's analysis of the density", "program": "our DFT code", "known_error": "In our tests on over 100 crystals, our DFT code's and VASP's mean charges of an element differed by 0.01 e in the median, and by about 0.3 e at most, in perchlorates, where our DFT code's match a calculation with all the electrons."}, "notes": ["Sites are numbered by element in the order of the structure's list, and are given only where an element's atoms differ by 0.05 e or more.", "A Bader charge is not an oxidation state: in a salt it's usually smaller, and in an alloy it also counts how the atoms share the space.", "Our own script averages the atoms' charges, and gives any maximum of the density on a bond between two like atoms of a non-metal or metalloid to those atoms.", "Electrons between the atoms, as in an electride, count as an atom's unless the density has a maximum there.", "The values leave out spin–orbit coupling."], "structure": {"cell": {"a": 4.357, "c": 8.812}, "sites": [["Zr", "1a", 0, 0, 0], ["Zr", "1b", 0, 0, 0.5], ["Zr", "4i", 0, 0.5, 0.2528], ["Au", "1c", 0.5, 0.5, 0], ["Al", "1d", 0.5, 0.5, 0.5]], "relaxed_in": "r²SCAN", "starting_structure": "a calculated one from the Alexandria database"}, "values": {"mean_charges_e": {"Zr": 0.59, "Au": -2.27, "Al": -1.3}, "charges_of_unlike_sites_e": {"Zr1": 0.8, "Zr2": 0.45, "Zr3": 0.58}, "mean_basin_volumes_Å3": {"Zr": 18.9, "Au": 29.6, "Al": 24.2}}, "ground_state": {"method": "r²SCAN", "program": "our DFT code", "energy_above_hull_meV_per_atom": 47, "magnetic_order": "none"}, "run_times": {"this_property": ["Our DFT code, r²SCAN single point with Bader charges (8 atoms, 512 k-points): 20 s on 4 vCPUs (AMD EPYC)."]}}